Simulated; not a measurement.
{"formula": "SrPa(BO3)2", "space_group": "R-3", "property": "magnetic ground state among collinear orders", "method": {"name": "r²SCAN", "program": "dft", "known_error": "On compounds of Ce, Yb and the actinides in our tests, it told rightly whether a magnet has a net moment or is an antiferromagnet in 29 of 41, and gave moments to 30 of 43 that have no magnetic order. Its competing phases and elements may have used any of our builds. Put on one zero, their energies agreed within 0.13 meV per atom in nine of ten, but about one magnetic run in fifty ended in another state."}, "notes": ["The moments are spins alone, and a site's is that within a sphere whose radius is about 0.4 of its atom's shortest bond.", "The values with spin–orbit coupling rest on a further run, with no atom moved and the spins started along c. All the others leave it out.", "Few compounds of Pa have been made, so a missing competing phase is likelier than usual.", "A partly filled 5f shell has several states in r²SCAN, and a calculation can end in one that is up to 0.1 eV per atom above the lowest, with another gap and another ranking of the magnetic orders.", "The moments on protactinium are the spins alone, without the orbital moment, which opposes the spin and is usually as large or larger. The real moments on protactinium, and their order, may be quite different, or they may vanish.", "r²SCAN puts the filled 5f levels of protactinium too high and the empty ones too low, so the real gap may be much wider than r²SCAN's, as it was by 1.5 to 2 eV in our tests of three dioxides."], "caution": "Some of these results are doubtful; see the notes after them.", "values": {"magnetic_order": "ferromagnetic", "kind_of_order_is_decided_in_this_method": false, "net_moment_μB_per_formula_unit": 1.0, "magnetisation_T": 0.086, "site_moments_μB": {"Pa": 0.81}, "with_spin_orbit": {"sizes_of_spin_moments_μB": {"Pa": 0.76}, "net_spin_moment_μB_per_formula_unit": 0.95}, "without_it_on_the_same_k_points": {"sizes_of_spin_moments_μB": {"Pa": 0.81}, "net_spin_moment_μB_per_formula_unit": 1.0}, "list_of_orders": [{"order": "parallel spins", "energy_meV_per_magnetic_atom": 0}, {"order": "spins opposed in none of the Pa–Pa pairs at 5.17 Å and all at 6.59 Å", "energy_meV_per_magnetic_atom": 0.1}, {"order": "spins opposed in 2/3 of the Pa–Pa pairs at 5.17 Å and 1/3 at 6.59 Å", "energy_meV_per_magnetic_atom": 0.2}, {"order": "spins opposed in 2/3 of the Pa–Pa pairs at 5.17 Å and 2/3 at 6.59 Å", "energy_meV_per_magnetic_atom": 0.2}]}, "structure": {"cell": {"a": 5.167, "c": 17.614}, "sites": [["Sr", "3a", 0, 0, 0], ["Pa", "3b", 0, 0, 0.5], ["B", "6c", 0, 0, 0.2452], ["O", "18f", 0.0301, 0.2804, 0.2452]], "relaxed_in": "r²SCAN", "starting_structure": "a calculated one from the Alexandria database"}, "ground_state": {"method": "r²SCAN", "program": "dft", "energy_above_hull_meV_per_atom": 59}, "notes_on_the_results": {"notes": ["By their coarse meshes of k-points, the list's energies can be several meV off.", "The lowest orders that were compared lie within 1 meV per magnetic atom of each other, so in this method the crystal would order only below about 10 K, if at all, unless other pairs of spins couple more strongly.", "The magnetic order is undecided, since the lowest states are too close to rank with confidence. One of them has opposed spins and no net moment, and the values are for another.", "This is the lowest state found from five collinear starts. The list's distances and energies, per Pa, are from rougher runs with fewer k-points, on the structure relaxed from parallel spins. With the full k-points, and relaxed only where that promised a gain, the best other state lies 0.1 meV per Pa higher. The gap depends on the order: in r²SCAN and on the same k-points, another state, with opposed spins and no net moment, has a gap that is 0.09 eV wider. In the rougher runs, an opposed order at +0.2 meV per Pa has a gap in r²SCAN that is 0.15 eV wider than parallel spins'. The list leaves out the state without moments, which lies at +583."]}}